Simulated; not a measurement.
{"formula": "BiInSe3", "space_group": "Cmc2_1", "property": "spin–orbit splittings at the band edges", "method": {"name": "r²SCAN with spin–orbit coupling", "program": "dft", "known_error": "In our tests on 11 semiconductors with no atom heavier than tellurium, r²SCAN's split-off energies were typically 5% under the measured ones (in Carrier and Wei, arXiv:cond-mat/0403409), while its gaps are usually too narrow, and its spin splittings have had only one test against measurement (Sakano et al., arXiv:1205.3005)."}, "notes": ["The bands, and so the gap, were made self-consistent with spin–orbit coupling, with no atom moved.", "Coordinates of k are in the reciprocal axes of the conventional cell.", "The remaining notes are on the crystal's structure and ground state.", "Without spin–orbit coupling, the gap in r²SCAN+rVV10 of a compound of Pb, Bi or Po can be far wider than the real one, as it is in PbTe and Bi₂Te₃.", "With spin–orbit coupling a gap in r²SCAN+rVV10 is usually too narrow, so it needn't be nearer the real one than the gap without."], "caution": "The crystal's structure or ground state is in some doubt; see the notes after the results.", "structure": {"cell": {"a": 3.973, "b": 20.005, "c": 7.055}, "sites": [["Bi", "4a", 0, 0.1527, 0], ["In", "4a", 0, 0.3497, 0.0138], ["Se", "4a", 0, 0.0824, 0.3436], ["Se", "4a", 0, 0.2397, 0.6437], ["Se", "4a", 0, 0.4256, 0.3335]], "relaxed_in": "r²SCAN+rVV10", "starting_structure": "a calculated one from the Alexandria database"}, "values": {"r²SCAN_gap_without_the_coupling_eV": 1.25, "r²SCAN_gap_with_the_coupling_eV": 0.95, "valence_top_at": "near k = (0.19, 1, 0)", "conduction_bottom_at": "near k = (0, 0.42, 0)", "valence_spin_splitting_meV": 98, "conduction_spin_splitting_meV": 150}, "measured": ["Measured on InBiSe3 (alloy, R-3m): band gap 0.85 eV (film, optical)."], "ground_state": {"method": "r²SCAN+rVV10", "program": "dft", "energy_above_hull_meV_per_atom": 24, "magnetic_order": "none"}, "notes_on_the_results": {"notes": ["Without the coupling, neither edge is a threefold level that lies clear of the other bands, so no split-off energy is given.", "Spins at the valence edge: the band's two branches lie 98 meV apart, with their spins along [0 1 0]. The edge is a valley away from the k-points at which time reversal makes them meet, so it has no linear coefficient.", "Spins at the conduction edge: the band's two branches lie 155 meV apart. The edge lies 0.131 Å⁻¹ from Γ, where time reversal makes them meet, and 182 meV lower than the band there. That is more than the splitting, so the edge has been moved by something else, and no linear coefficient describes it. Close to Γ the band's branches part by 2αk, with α of 1.88 eV Å along [0 1 0], 0.67 along [1 0 0], and next to nothing at right angles to both, which doesn't count as the edge's.", "The remaining notes are on the crystal's structure and ground state.", "Another structure of this formula, one built by analogy in space group P2_1/m, lies 22 meV per atom below the crystal."]}, "run_times": {"this_property": ["r²SCAN single point, 2 runs (10 atoms): 12 s (36 k-points) and 31 s (144 k-points) on 4 vCPUs (AMD EPYC).", "r²SCAN single point with band energies, 2 runs (10 atoms, 36 k-points): 19 s (bands at 15 k-points) and 38 s (bands at 66 k-points) on 4 vCPUs (AMD EPYC).", "r²SCAN+SOC single point with band energies (10 atoms, 36 k-points, with a search for the band edges over many further k-points): 62 s on 16 vCPUs (AMD EPYC).", "Together these used 23 vCPU-minutes."]}}